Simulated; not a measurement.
{"formula": "Rb3Ac(BO3)2", "space_group": "P-3m1", "property": "refractive index and optical absorption", "method": {"name": "r²SCAN by independent particles, moved to HSE06's gap, without excitons, local fields, phonons or spin–orbit coupling", "program": "dft", "known_error": "In our tests on 54 crystals with direct gaps over 1.2 eV, it missed the refractive index measured below the gap by 3% on average, while Abbe numbers were about a quarter too high, and absorption near the edge was often only half the measured."}, "notes": ["The remaining notes are on the crystal's structure and ground state.", "The gap in r²SCAN is typically 20 to 30% too narrow, by our tests."], "structure": {"cell": {"a": 5.824, "c": 7.253}, "sites": [["Rb", "1a", 0, 0, 0], ["Rb", "2d", "1/3", "2/3", 0.2296], ["Ac", "1b", 0, 0, 0.5], ["B", "2d", "1/3", "2/3", 0.7121], ["O", "6i", 0.1958, 0.8042, 0.7121]], "relaxed_in": "r²SCAN", "starting_structure": "a calculated one from the Alexandria database"}, "values": {"refractive_index_at_long_wavelengths": 1.64, "electronic_permittivity": 2.7, "refractive_index_at_589_nm": 1.66, "refractive_index_at_589_nm_by_polarisation": {"across c": 1.67, "along c": 1.63}, "birefringence_at_long_wavelengths": 0.037, "birefringence_at_589_nm": 0.039, "abbe_number": 57, "onset_of_direct_absorption_at_1_per_μm_eV": 5.58, "onset_above_band_gap_eV": 1.24, "onset_of_direct_absorption_at_10_per_μm_eV": 7.05, "direct_absorption_at_589_nm_per_μm": 0, "efficiency_of_an_ideal_solar_cell_0.5_μm_thick_by_direct_absorption_percent": 0.0}, "ground_state": {"method": "r²SCAN", "program": "dft", "energy_above_hull_meV_per_atom": 0, "magnetic_order": "none"}, "notes_on_the_results": {"notes": ["Every transition is moved up by 1.03 eV, which makes the least direct gap 4.34 eV, as in HSE06. That is also its band gap.", "The transition across r²SCAN's least direct gap, at Γ, is forbidden or nearly so: its Kane energy 2|p|²/m is under 0.01 eV. The first transition at that point whose mean Kane energy is 1 eV or more lies 1.18 eV higher.", "Direct absorption that is under 1 per μm, but can still matter in a thick piece, begins at the least direct gap of 4.34 eV.", "Some polarisation reaches 1 per μm at 5.55 eV, and at 6.24 eV all of them do, a spread of 0.69 eV. By axis, it is first reached at 5.55 eV across c and 6.24 eV along c.", "Up to 11 eV, the mean ε₂, smoothed by 0.1 eV, has a peak of 3.8 at 9.4 eV.", "The onsets share the error of HSE06's gap. In our tests on crystals other than halides to which it gave 4 to 6 eV, HSE06 missed 14 measured band gaps by 0.4 eV on average, nearly always too narrow, and 28 edges of absorption by as much, either way."]}, "run_times": {"this_property": ["HSE06 single point with band energies (12 atoms, 36 k-points, bands at 2 k-points): 21 s on 16 vCPUs (AMD EPYC).", "r²SCAN single point with independent-particle optics, 2 runs (12 atoms, 100 k-points): 12 s (1 k-point for the optics, 34 empty bands) and 13 min (55 empty bands, k·p interpolation between the k-points) on 4 vCPUs.", "Together these used 57 vCPU-minutes."]}}